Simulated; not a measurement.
{"formula": "TlGdBeF6", "space_group": "P2_1/m", "property": "refractive index and optical absorption", "method": {"name": "r²SCAN by independent particles, moved to HSE06's gap, without excitons, local fields, phonons or spin–orbit coupling", "program": "dft", "known_error": "We have no test on magnets, and in our tests on 54 other crystals with direct gaps over 1.2 eV, it missed the refractive index measured below the gap by 3% on average."}, "notes": ["In a magnet one shift for all transitions is crude, and those within an ion's own shell, which colour many such crystals, are missing. If p, d or f levels of Tl form a band edge, spin–orbit coupling mixes them, which can brighten a weak or forbidden transition, though not one that parity forbids. r²SCAN misplaces the f levels of Gd, so the transitions from or to them are unreliable.", "Spin–orbit coupling, which is left out, narrows the band gap by an estimated 0.15 eV, and may move the onsets by as much.", "The onsets share the error of HSE06's gap. In our tests on ten halides of Tl or Pb, HSE06 without spin–orbit coupling missed the measured gap by 0.3 eV on average, either way.", "Coordinates of k are in the reciprocal axes of the conventional cell.", "The remaining notes are on the crystal's structure and ground state.", "Without spin–orbit coupling, the gap in r²SCAN of a halide of Tl or Pb is typically about 10% too narrow.", "With spin–orbit coupling a gap in r²SCAN is usually too narrow, so it needn't be nearer the real one than the gap without.", "r²SCAN can choose the wrong magnetic order, or give one to a crystal that really has none."], "caution": "The crystal's structure or ground state is in some doubt; see the notes after the results.", "structure": {"cell": {"a": 6.475, "b": 5.938, "c": 7.253, "beta": 113.57}, "sites": [["Tl", "2e", 0.0778, 0.25, 0.2063], ["Gd", "2e", 0.389, 0.25, 0.8159], ["Be", "2e", 0.7682, 0.25, 0.5347], ["F", "2e", 0.5706, 0.25, 0.6004], ["F", "2e", 0.9932, 0.25, 0.7262], ["F", "4f", 0.2399, 0.5399, 0.5951], ["F", "4f", 0.3175, 0.5024, 0.0281]], "relaxed_in": "r²SCAN", "starting_structure": "a guess, made by putting other elements into another crystal's structure, and relaxing or resizing it with learned potentials"}, "values": {"refractive_index_at_long_wavelengths": 1.61, "electronic_permittivity": 2.6, "refractive_index_at_589_nm": 1.63, "refractive_index_at_589_nm_by_polarisation": {"at 50° from a": 1.62, "at 27° from c": 1.63, "along b": 1.63}, "birefringence_at_long_wavelengths": 0.014, "birefringence_at_589_nm": 0.015, "abbe_number": 59, "onset_of_direct_absorption_at_1_per_μm_eV": 7.0, "onset_above_band_gap_eV": 0.26, "onset_of_direct_absorption_at_10_per_μm_eV": 7.61, "direct_absorption_at_589_nm_per_μm": 0, "efficiency_of_an_ideal_solar_cell_0.5_μm_thick_by_direct_absorption_percent": 0.0}, "ground_state": {"method": "r²SCAN", "program": "dft", "energy_above_hull_meV_per_atom": 0, "magnetic_order": "ferromagnetic", "kind_of_order_is_decided_in_this_method": false}, "notes_on_the_results": {"notes": ["Every transition is moved up by 1.42 eV, which makes the least direct gap 6.90 eV, as in HSE06. The band gap in HSE06 is 6.74 eV, and without phonons nothing is absorbed between the two.", "The transition across r²SCAN's least direct gap, at a point near k = (0.5, 0.45, −0.44), is weak: its Kane energy 2|p|²/m is 0.04 eV, as a mean over polarisations. Several states lie at each end, and the Kane energy is summed over those at one end. The first transition at that point whose mean Kane energy is 1 eV or more lies 0.78 eV higher.", "The polarisations' onsets lie close together: their spread, from where one reaches 1 per μm to where all do, is 0.03 eV.", "Up to 14 eV, the mean ε₂, smoothed by 0.1 eV, has peaks of 3.1 at 8.0 eV, 3.3 at 9.6 eV, 2.3 at 11.5 eV and 2.0 at 12.8 eV.", "The remaining notes are on the crystal's structure and ground state.", "The magnetic order is undecided, since the lowest states are too close to rank with confidence."]}, "run_times": {"this_property": ["HSE06 single point with band energies (18 atoms, 24 k-points, bands at 8 k-points, spin-polarised): 38 s on 16 vCPUs (AMD EPYC).", "r²SCAN single point with independent-particle optics (18 atoms, 150 k-points, 75-point k-mesh for the optics, 161 bands, k·p interpolation between the k-points, spin-polarised): 67 s on 16 vCPUs (Intel Xeon).", "r²SCAN single point with independent-particle optics (18 atoms, 150 k-points, 1 k-point for the optics, 59 empty bands, spin-polarised): 79 s on 16 vCPUs (Intel Xeon).", "Together these used 49 vCPU-minutes."]}}